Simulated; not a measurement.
{"material": "amorphous SiO₂/largely crystalline HfO₂ with an oxide layer of 50% Al and 50% Hg", "family": "dipole layers between amorphous silica and largely crystalline hafnia", "design": {"dopant": "Hg", "codopant": "Al", "share": 50}, "added_cations_1e14_per_cm2": {"Al": 3.63, "Hg": 3.63}, "method": "Learned potentials made this structure. NEP89 quenched the two films, and PET-MAD relaxed them, and then, with every mass set to 25 u, melted the middle of the stack at 5000 K, held it at 3200 K for 4.5 ps, cooled it to 1400 K in 9 ps and then to 100 K, and relaxed it. r²SCAN at 500 eV (PAW, Γ point, dipole correction) then relaxed it for up to 12 steps, towards 0.12 eV/Å. Atoms tagged 0 stayed where the potentials put them, and those tagged 2 moved as one body. The undoped stacks' and crystalline oxides' values were calculated beforehand in the DFT code, with the same PAW files. A threshold shift is the vacuum step of a blank, which is the same stack with a layer of HfO₂, less this stack's.", "check_against_measurements": "This method missed its check: for six elements, differences between mean shifts were 0.32 V off, where 0.25 was allowed and predicting no change gives 0.44. That supports a large change's direction, and not its size. The other quantities are unchecked. Measured with Al alone, in other stacks: +40 mV for each 10¹⁴/cm² (Suarez-Segovia et al., IEEE Electron Device Letters), and +0.12 V for 0.56 nm of its oxide (Zheng et al., IEEE Transactions on Electron Devices, 2022). No measured shift was compared for Hg.", "limits": "There is no silicon channel, gate metal or fixed charge, and the layer was put at the interface by hand. The potentials have no explicit long-range electrostatics. PET-MAD's energies favour large dipoles more than r²SCAN's do, so it probably exaggerates differences between layers. The slab's free faces can set its gap. The melt's height is fixed by an assumed volume for each oxide, which the added thickness mostly repeats.", "note": "This is one small glass. Its step scatters from glass to glass by 0.6 to 1.2 V, depending on the layer, so only the mean of many is a prediction. A state's shares are as the DFT code divides it among the atoms, and another division would give other shares.", "zero_of_the_shifts": "The blank only adds HfO₂ to HfO₂, which should shift nothing, yet its vacuum step lies 0.26 ± 0.05 V from that of the stack with no layer, for an unknown cause. So the zero of these shifts is unsure by about that much, and those from the blank were mostly more negative than the measured ones.", "threshold_shift_of_all_cells_V": {"mean": -0.323, "standard_error": 0.075, "cells": 103, "mean_from_the_stack_with_no_layer": -0.052}, "r2SCAN": {"vacuum_step_hafnia_less_silica_eV": 0.519, "slab_gap_eV": 1.479, "highest_filled_state_shares": {"O": 0.95, "Si": 0.0, "Hf": 0.05, "Al": 0.0, "Hg": 0.0}, "lowest_empty_state_shares": {"O": 0.48, "Si": 0.0, "Hf": 0.04, "Al": 0.0, "Hg": 0.47}, "threshold_shift_V": -1.403, "largest_force_left_eV_per_angstrom": 0.079, "dopants": {"Al": {"effective_coordination_number": 4.18, "oxygen_bond_angstrom": 1.791, "share_of_its_oxygens_on_Si": 0.0, "share_of_its_oxygens_on_Hf": 1.0}, "Hg": {"effective_coordination_number": 2.59, "oxygen_bond_angstrom": 2.106, "share_of_its_oxygens_on_Si": 0.0, "share_of_its_oxygens_on_Hf": 0.88}}, "Si_O_Si_bridges": 48, "oxygens_on_one_Si": 0, "O_O_bonds": 0}, "structure_from_the_learned_potentials": {"cell_angstrom": [10.5, 10.5, 29.0], "elements": "O Si O O O O Si O O O Si O O Si O O Si Si Si O O Si O O O Si Si O Si O O O Si O O Si Si O O Si O Si O Si O O O O Si Si O O Si O O Si O O Si O O O O O O O Si O O O Si O O O Hf O O O O O Hf O O Hf O O Hf O O O Hf O O O Hf O O O Hf O Hf O O O O O O O O O O O Hf O O Hf Hf Hf O O Hf O O Hf Hf Hf Hf Hf Hf Hf O O O Hf Hf Hf O O O O O O Hf O O Al O O O Al Al Hg O O O O Hg Hg Al O O Hg", "tags": "010010001011001101110100101100110100100110001000000100100001011101101111112212221112112212212112212111222112122222112122222121222111111121111212111111111111111111", "positions_angstrom": [[7.891, 5.193, 6.474], [9.344, 1.799, 10.547], [6.822, 0.282, 8.204], [1.609, 0.13, 8.154], [1.876, 1.573, 10.443], [0.536, 1.276, 6.033], [8.693, 3.921, 7.138], [8.406, 7.182, 8.175], [3.594, 8.968, 12.149], [0.491, 7.145, 8.068], [8.831, 4.69, 10.249], [7.818, 1.702, 10.024], [2.058, 3.404, 5.524], [9.74, 7.282, 9.114], [9.694, 6.096, 10.261], [7.079, 8.938, 10.076], [4.563, 2.6, 8.412], [2.407, 7.997, 11.547], [3.285, 5.121, 11.6], [7.319, 5.039, 10.767], [5.439, 8.671, 7.907], [10.013, 9.362, 11.321], [3.94, 5.146, 5.385], [1.858, 6.798, 5.794], [3.059, 5.233, 9.999], [4.308, 0.776, 6.084], [6.044, 5.99, 11.1], [0.97, 8.749, 11.799], [6.03, 9.64, 9.058], [7.02, 7.79, 6.001], [6.13, 9.877, 12.36], [3.943, 1.114, 12.069], [7.302, 1.797, 8.47], [9.86, 8.741, 9.822], [4.41, 7.724, 5.639], [0.564, 7.515, 6.471], [7.161, 8.712, 11.678], [9.622, 7.086, 5.843], [4.414, 2.258, 5.335], [3.171, 2.243, 11.161], [9.849, 0.512, 11.45], [1.221, 1.483, 8.956], [6.127, 2.892, 8.51], [3.434, 6.524, 6.121], [2.84, 2.753, 15.148], [3.928, 3.719, 7.458], [5.436, 10.142, 5.726], [4.317, 1.161, 7.676], [8.194, 6.815, 6.595], [3.628, 3.622, 5.869], [8.135, 2.38, 7.186], [2.532, 6.47, 12.217], [0.884, 2.815, 6.453], [3.536, 6.479, 7.731], [10.139, 1.55, 9.167], [1.424, 10.497, 6.532], [8.848, 4.271, 8.699], [2.868, 0.084, 5.796], [5.616, 8.594, 6.29], [9.477, 3.38, 11.048], [0.703, 9.109, 6.214], [6.567, 7.245, 12.001], [2.81, 3.603, 12.019], [4.855, 10.163, 10.075], [10.112, 3.799, 6.365], [4.104, 2.664, 9.938], [3.683, 6.568, 9.302], [1.507, 2.741, 7.969], [5.259, 6.582, 9.79], [8.696, 8.852, 12.157], [4.598, 10.162, 11.686], [2.828, 7.8, 9.976], [7.683, 9.178, 14.932], [5.12, 6.445, 17.86], [10.08, 0.568, 22.135], [8.333, 9.951, 21.848], [10.177, 0.835, 20.042], [6.581, 9.629, 23.66], [8.331, 7.228, 21.656], [8.328, 1.978, 21.649], [10.08, 4.785, 18.314], [9.724, 7.221, 15.551], [4.477, 3.962, 18.241], [4.83, 8.482, 23.238], [10.108, 6.077, 19.976], [6.735, 0.941, 16.594], [1.329, 8.484, 23.241], [1.329, 4.705, 21.851], [7.756, 8.446, 17.648], [4.829, 9.952, 21.846], [8.329, 3.229, 23.235], [4.829, 9.083, 18.017], [8.33, 4.703, 21.849], [10.038, 3.365, 19.777], [6.378, 4.966, 18.132], [3.081, 1.937, 23.605], [3.084, 7.188, 23.613], [6.698, 3.309, 19.373], [6.58, 5.817, 22.14], [3.059, 0.831, 20.08], [8.418, 2.104, 19.484], [0.818, 6.356, 17.73], [4.828, 4.704, 21.85], [6.576, 7.189, 23.608], [6.579, 1.937, 23.603], [2.978, 6.051, 19.814], [1.291, 0.697, 18.139], [4.826, 7.229, 21.653], [3.1, 8.608, 19.92], [4.828, 1.978, 21.649], [10.076, 1.936, 23.608], [1.329, 9.953, 21.848], [3.079, 0.568, 22.134], [1.326, 7.231, 21.659], [10.07, 8.629, 19.376], [0.939, 7.914, 16.137], [8.331, 8.481, 23.239], [6.601, 10.101, 18.278], [3.078, 9.63, 23.661], [1.326, 1.98, 21.651], [4.828, 3.229, 23.235], [10.081, 9.628, 23.664], [10.077, 7.186, 23.617], [1.317, 7.46, 19.444], [10.079, 5.819, 22.143], [1.304, 2.189, 19.582], [1.328, 3.231, 23.237], [6.582, 0.566, 22.133], [3.078, 5.819, 22.142], [3.103, 10.082, 18.51], [6.639, 8.641, 19.832], [7.777, 1.932, 14.562], [6.494, 0.862, 19.934], [8.284, 7.42, 19.443], [4.9, 7.552, 19.495], [4.826, 2.331, 19.589], [6.579, 4.377, 23.663], [6.551, 6.083, 19.998], [8.519, 0.45, 18.338], [6.526, 3.796, 16.411], [8.887, 3.067, 17.499], [10.079, 4.376, 23.665], [6.704, 0.258, 14.643], [3.078, 4.377, 23.665], [4.498, 1.126, 18.016], [10.18, 10.212, 18.409], [1.497, 3.839, 18.168], [1.894, 8.614, 17.797], [2.614, 6.793, 15.33], [2.962, 4.543, 18.912], [7.732, 2.499, 16.23], [3.995, 8.409, 15.084], [8.3, 5.808, 18.082], [3.029, 3.274, 20.119], [4.886, 5.209, 11.954], [10.108, 9.456, 16.756], [2.651, 4.786, 15.288], [2.081, 0.813, 15.089], [8.715, 8.515, 16.153], [4.752, 10.303, 14.805], [1.739, 9.362, 14.899], [4.733, 2.538, 16.18]]}, "structure_after_r2SCAN": {"cell_angstrom": [10.5, 10.5, 29.0], "elements": "O Si O O O O Si O O O Si O O Si O O Si Si Si O O Si O O O Si Si O Si O O O Si O O Si Si O O Si O Si O Si O O O O Si Si O O Si O O Si O O Si O O O O O O O Si O O O Si O O O Hf O O O O O Hf O O Hf O O Hf O O O Hf O O O Hf O O O Hf O Hf O O O O O O O O O O O Hf O O Hf Hf Hf O O Hf O O Hf Hf Hf Hf Hf Hf Hf O O O Hf Hf Hf O O O O O O Hf O O Al O O O Al Al Hg O O O O Hg Hg Al O O Hg", "tags": "010010001011001101110100101100110100100110001000000100100001011101101111112212221112112212212112212111222112122222112122222121222111111121111212111111111111111111", "positions_angstrom": [[7.891, 5.193, 6.474], [9.34, 1.8, 10.546], [6.822, 0.282, 8.204], [1.609, 0.13, 8.154], [1.867, 1.573, 10.441], [0.536, 1.276, 6.033], [8.693, 3.921, 7.138], [8.406, 7.182, 8.175], [3.521, 8.949, 12.059], [0.491, 7.145, 8.068], [8.822, 4.691, 10.251], [7.818, 1.712, 10.017], [2.058, 3.404, 5.524], [9.74, 7.282, 9.114], [9.692, 6.094, 10.254], [7.057, 8.936, 10.09], [4.563, 2.6, 8.412], [2.351, 7.96, 11.512], [3.27, 5.097, 11.602], [7.302, 5.026, 10.739], [5.439, 8.671, 7.907], [9.972, 9.35, 11.321], [3.94, 5.146, 5.385], [1.858, 6.798, 5.794], [3.045, 5.196, 9.995], [4.308, 0.776, 6.084], [6.025, 5.968, 11.1], [0.917, 8.707, 11.778], [6.03, 9.64, 9.058], [7.02, 7.79, 6.001], [6.038, 9.816, 12.345], [3.932, 1.087, 12.05], [7.302, 1.797, 8.47], [9.825, 8.744, 9.812], [4.41, 7.724, 5.639], [0.564, 7.515, 6.471], [7.12, 8.691, 11.697], [9.622, 7.086, 5.843], [4.414, 2.258, 5.335], [3.166, 2.227, 11.167], [9.833, 0.501, 11.431], [1.221, 1.483, 8.956], [6.127, 2.892, 8.51], [3.434, 6.524, 6.121], [2.328, 2.304, 15.052], [3.928, 3.719, 7.458], [5.436, 10.142, 5.726], [4.317, 1.161, 7.676], [8.194, 6.815, 6.595], [3.628, 3.622, 5.869], [8.135, 2.38, 7.186], [2.504, 6.447, 12.195], [0.884, 2.815, 6.453], [3.536, 6.479, 7.731], [10.136, 1.559, 9.161], [1.424, 10.497, 6.532], [8.848, 4.271, 8.699], [2.868, 0.084, 5.796], [5.616, 8.594, 6.29], [9.472, 3.38, 11.046], [0.703, 9.109, 6.214], [6.556, 7.214, 11.989], [2.801, 3.582, 12.021], [4.83, 10.16, 10.041], [10.112, 3.799, 6.365], [4.093, 2.648, 9.932], [3.656, 6.536, 9.306], [1.507, 2.741, 7.969], [5.229, 6.564, 9.791], [8.658, 8.852, 12.158], [4.541, 10.128, 11.646], [2.755, 7.752, 9.936], [7.271, 8.759, 14.874], [4.603, 6.012, 17.834], [9.534, 0.069, 22.112], [7.786, 9.453, 21.826], [9.645, 0.342, 20.015], [6.034, 9.131, 23.637], [7.785, 6.73, 21.634], [7.782, 1.48, 21.626], [9.544, 4.294, 18.309], [9.223, 6.742, 15.483], [3.946, 3.523, 18.24], [4.283, 7.984, 23.215], [9.571, 5.589, 19.952], [6.201, 0.506, 16.624], [0.783, 7.986, 23.218], [0.782, 4.207, 21.828], [7.239, 7.943, 17.606], [4.283, 9.454, 21.823], [7.783, 2.731, 23.212], [4.307, 8.663, 18.012], [7.784, 4.205, 21.826], [9.501, 2.876, 19.772], [5.843, 4.512, 18.133], [2.534, 1.438, 23.582], [2.538, 6.69, 23.59], [6.159, 2.819, 19.334], [6.033, 5.318, 22.117], [2.515, 0.341, 20.058], [7.877, 1.624, 19.479], [0.277, 5.88, 17.702], [4.281, 4.206, 21.827], [6.03, 6.69, 23.585], [6.032, 1.439, 23.58], [2.426, 5.567, 19.788], [0.738, 0.22, 18.105], [4.28, 6.731, 21.63], [2.568, 8.131, 19.905], [4.281, 1.48, 21.626], [9.53, 1.437, 23.585], [0.783, 9.455, 21.825], [2.533, 0.069, 22.111], [0.78, 6.733, 21.636], [9.528, 8.141, 19.365], [0.425, 7.426, 16.146], [7.785, 7.983, 23.216], [6.123, 9.578, 18.28], [2.532, 9.132, 23.638], [0.78, 1.482, 21.628], [4.282, 2.731, 23.212], [9.535, 9.13, 23.641], [9.531, 6.688, 23.594], [0.793, 6.979, 19.444], [9.533, 5.321, 22.12], [0.768, 1.702, 19.568], [0.782, 2.733, 23.214], [6.035, 0.068, 22.11], [2.532, 5.321, 22.119], [2.558, 9.623, 18.486], [6.13, 8.154, 19.813], [7.348, 1.495, 14.586], [5.927, 0.372, 19.883], [7.77, 6.92, 19.433], [4.362, 7.092, 19.486], [4.272, 1.847, 19.556], [6.032, 3.879, 23.64], [5.999, 5.594, 19.97], [8.002, -0.027, 18.32], [6.007, 3.351, 16.379], [8.364, 2.606, 17.497], [9.532, 3.878, 23.642], [6.259, -0.164, 14.707], [2.531, 3.879, 23.642], [3.8, 0.758, 17.93], [9.652, 9.725, 18.408], [0.961, 3.356, 18.142], [1.353, 8.14, 17.804], [2.136, 6.329, 15.39], [2.416, 4.059, 18.904], [7.222, 2.064, 16.24], [3.506, 7.946, 15.124], [7.772, 5.327, 18.065], [2.483, 2.792, 20.103], [4.869, 5.184, 11.943], [9.586, 8.945, 16.765], [2.125, 4.322, 15.359], [1.569, 0.383, 15.167], [8.214, 8.013, 16.125], [4.333, 9.772, 14.731], [1.236, 8.945, 14.965], [4.21, 2.174, 16.15]]}, "run_times": ["melt and quench of 2 cells with the learned potential PET-MAD, 64 runs (162 atoms): 2,296 to 6,358 s each on 4 vCPUs (AMD EPYC, Intel Xeon).", "r²SCAN relaxation, 126 runs (162 atoms): 115 to 1,462 s each on 16 vCPUs (AMD EPYC, Intel Xeon).", "HSE06 single point, 4 runs (162 atoms): 617 to 666 s each on 16 vCPUs (AMD EPYC)."]}